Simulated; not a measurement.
{"formula": "C21H24O11", "space_group": "P1", "property": "electric field gradients and quadrupole couplings", "method": {"name": "r²SCAN+rVV10", "program": "dft", "known_error": "In our tests on 74 crystals, 83 quadrupole couplings of various elements lay typically 10% from the measured ones, and within 25% four times in five, though small ones can be far off."}, "notes": ["The gradients are for atoms at rest. Vzz is the tensor's principal value of largest size. A coupling is the size of eQVzz/h, for the isotope's tabulated quadrupole moment Q (Stone, IAEA, INDC(NDS)-0833, 2021). A site's number counts its element's sites in the structure's order.", "Our tests had no ²H. Where water or a CH₃, NH₃ or NH₄ group turns, a measured coupling is an average, and can be far smaller.", "The remaining notes are on the crystal's structure and ground state.", "In a crystal of molecules, the gap in r²SCAN+rVV10 was typically 35 to 45% narrower than by G₀W₀ in our tests."], "caution": "Some of these results are doubtful; see the notes after them.", "structure": {"cell": {"a": 5.648, "b": 8.773, "c": 11.314, "alpha": 102.1, "beta": 92.63, "gamma": 104.29}, "sites": [["C", "1a", 0, 0, 0], ["C", "1a", -0.001, 0.5835, 0.4018], ["C", "1a", 0.023, 0.2454, 0.1638], ["C", "1a", 0.0678, 0.9201, 0.098], ["C", "1a", 0.0895, 0.2525, 0.6298], ["C", "1a", 0.1395, 0.6625, 0.026], ["C", "1a", 0.189, 0.6632, 0.5074], ["C", "1a", 0.2038, 0.0485, 0.208], ["C", "1a", 0.3364, 0.5794, 0.9969], ["C", "1a", 0.4554, 0.0442, 0.3786], ["C", "1a", 0.5093, 0.209, 0.434], ["C", "1a", 0.6052, 0.9487, 0.4048], ["C", "1a", 0.632, 0.3048, 0.818], ["C", "1a", 0.6492, 0.2578, 0.9363], ["C", "1a", 0.6922, 0.7416, 0.7068], ["C", "1a", 0.7163, 0.277, 0.5162], ["C", "1a", 0.8116, 0.0185, 0.4872], ["C", "1a", 0.8696, 0.183, 0.5435], ["C", "1a", 0.8732, 0.1302, 0.0494], ["C", "1a", 0.8982, 0.8596, 0.7917], ["C", "1a", 0.9009, 0.3712, 0.2244], ["H", "1a", 0.1642, 0.0528, 0.9606], ["H", "1a", 0.1502, 0.5947, 0.5781], ["H", "1a", 0.1927, 0.165, 0.6452], ["H", "1a", 0.1813, 0.7864, 0.5451], ["H", "1a", 0.2034, 0.3051, 0.1403], ["H", "1a", 0.2553, 0.4543, 0.9502], ["H", "1a", 0.3712, 0.6597, 0.482], ["H", "1a", 0.3772, 0.1199, 0.1849], ["H", "1a", 0.4676, 0.6422, 0.9441], ["H", "1a", 0.3889, 0.2808, 0.4126], ["H", "1a", 0.4396, 0.5816, 0.0817], ["H", "1a", 0.4848, 0.3633, 0.8119], ["H", "1a", 0.5319, 0.7906, 0.7098], ["H", "1a", 0.5623, 0.8224, 0.3586], ["H", "1a", 0.5928, 0.1944, 0.7462], ["H", "1a", 0.6384, 0.6285, 0.7366], ["H", "1a", 0.6886, 0.0753, 0.0701], ["H", "1a", 0.744, 0.7197, 0.6146], ["H", "1a", 0.7598, 0.4038, 0.5615], ["H", "1a", 0.7324, 0.3165, 0.26], ["H", "1a", 0.807, 0.3819, 0.8045], ["H", "1a", 0.8602, 0.4431, 0.1624], ["H", "1a", 0.9316, 0.9457, 0.5069], ["H", "1a", 0.9053, 0.8439, 0.1254], ["O", "1a", 0.053, 0.1505, 0.2495], ["O", "1a", 0.0756, 0.4721, 0.3239], ["O", "1a", 0.0933, 0.9289, 0.7642], ["O", "1a", 0.1597, 0.3942, 0.6839], ["O", "1a", 0.2318, 0.8252, 0.0541], ["O", "1a", 0.2518, 0.9684, 0.2975], ["O", "1a", 0.4982, 0.2541, 0.0089], ["O", "1a", 0.7988, 0.6087, 0.3883], ["O", "1a", 0.8333, 0.8804, 0.9067], ["O", "1a", 0.8561, 0.2102, 0.9523], ["O", "1a", 0.9246, 0.5976, 0.0277]], "relaxed_in": "r²SCAN+rVV10", "starting_structure": "a measured one from the Crystallography Open Database"}, "values": {"sites": {"C1": {"Vzz_1e21_V_per_m2": 4.38, "asymmetry": 0.39}, "C2": {"Vzz_1e21_V_per_m2": -3.78, "asymmetry": 0.92}, "C3": {"Vzz_1e21_V_per_m2": 3.88, "asymmetry": 0.29}, "C4": {"Vzz_1e21_V_per_m2": 4.22, "asymmetry": 0.21}, "C5": {"Vzz_1e21_V_per_m2": 5.11, "asymmetry": 0.19}, "C6": {"Vzz_1e21_V_per_m2": -4.07, "asymmetry": 0.84}, "C7": {"Vzz_1e21_V_per_m2": 1.05, "asymmetry": 0.29}, "C8": {"Vzz_1e21_V_per_m2": -3.66, "asymmetry": 0.73}, "C9": {"Vzz_1e21_V_per_m2": 1.12, "asymmetry": 0.68}, "C10": {"Vzz_1e21_V_per_m2": -3.86, "asymmetry": 0.18}, "C11": {"Vzz_1e21_V_per_m2": 2.47, "asymmetry": 0.27}, "C12": {"Vzz_1e21_V_per_m2": 2.52, "asymmetry": 0.22}, "C13": {"Vzz_1e21_V_per_m2": 1.15, "asymmetry": 0.76}, "C14": {"Vzz_1e21_V_per_m2": -4.03, "asymmetry": 0.88}, "C15": {"Vzz_1e21_V_per_m2": 1.04, "asymmetry": 0.54}, "C16": {"Vzz_1e21_V_per_m2": 3.39, "asymmetry": 0.02}, "C17": {"Vzz_1e21_V_per_m2": 3.6, "asymmetry": 0.06}, "C18": {"Vzz_1e21_V_per_m2": 2.18, "asymmetry": 0.25}, "C19": {"Vzz_1e21_V_per_m2": 4.19, "asymmetry": 0.21}, "C20": {"Vzz_1e21_V_per_m2": -3.9, "asymmetry": 0.88}, "C21": {"Vzz_1e21_V_per_m2": 4.62, "asymmetry": 0.29}, "H1": {"Vzz_1e21_V_per_m2": 2.53, "asymmetry": 0.04, "isotope": "2H", "quadrupole_coupling_size_MHz": 0.175, "highest_NQR_line_MHz": 0.133}, "H2": {"Vzz_1e21_V_per_m2": 2.65, "asymmetry": 0.04, "isotope": "2H", "quadrupole_coupling_size_MHz": 0.183, "highest_NQR_line_MHz": 0.139}, "H3": {"Vzz_1e21_V_per_m2": 2.44, "asymmetry": 0.06, "isotope": "2H", "quadrupole_coupling_size_MHz": 0.168, "highest_NQR_line_MHz": 0.129}, "H4": {"Vzz_1e21_V_per_m2": 2.83, "asymmetry": 0.05, "isotope": "2H", "quadrupole_coupling_size_MHz": 0.195, "highest_NQR_line_MHz": 0.149}, "H5": {"Vzz_1e21_V_per_m2": 2.5, "asymmetry": 0.06, "isotope": "2H", "quadrupole_coupling_size_MHz": 0.173, "highest_NQR_line_MHz": 0.132}, "H6": {"Vzz_1e21_V_per_m2": 2.82, "asymmetry": 0.04, "isotope": "2H", "quadrupole_coupling_size_MHz": 0.195, "highest_NQR_line_MHz": 0.148}, "H7": {"Vzz_1e21_V_per_m2": 2.79, "asymmetry": 0.04, "isotope": "2H", "quadrupole_coupling_size_MHz": 0.193, "highest_NQR_line_MHz": 0.146}, "H8": {"Vzz_1e21_V_per_m2": 2.45, "asymmetry": 0.04, "isotope": "2H", "quadrupole_coupling_size_MHz": 0.169, "highest_NQR_line_MHz": 0.129}, "H9": {"Vzz_1e21_V_per_m2": 2.8, "asymmetry": 0.04, "isotope": "2H", "quadrupole_coupling_size_MHz": 0.194, "highest_NQR_line_MHz": 0.147}, "H10": {"Vzz_1e21_V_per_m2": 2.8, "asymmetry": 0.06, "isotope": "2H", "quadrupole_coupling_size_MHz": 0.193, "highest_NQR_line_MHz": 0.148}, "H11": {"Vzz_1e21_V_per_m2": 2.78, "asymmetry": 0.03, "isotope": "2H", "quadrupole_coupling_size_MHz": 0.192, "highest_NQR_line_MHz": 0.145}, "H12": {"Vzz_1e21_V_per_m2": 2.77, "asymmetry": 0.03, "isotope": "2H", "quadrupole_coupling_size_MHz": 0.191, "highest_NQR_line_MHz": 0.145}, "H13": {"Vzz_1e21_V_per_m2": 2.76, "asymmetry": 0.04, "isotope": "2H", "quadrupole_coupling_size_MHz": 0.191, "highest_NQR_line_MHz": 0.145}, "H14": {"Vzz_1e21_V_per_m2": 2.86, "asymmetry": 0.05, "isotope": "2H", "quadrupole_coupling_size_MHz": 0.198, "highest_NQR_line_MHz": 0.15}, "H15": {"Vzz_1e21_V_per_m2": 2.78, "asymmetry": 0.04, "isotope": "2H", "quadrupole_coupling_size_MHz": 0.192, "highest_NQR_line_MHz": 0.146}, "H16": {"Vzz_1e21_V_per_m2": 2.79, "asymmetry": 0.03, "isotope": "2H", "quadrupole_coupling_size_MHz": 0.193, "highest_NQR_line_MHz": 0.146}, "H17": {"Vzz_1e21_V_per_m2": 2.61, "asymmetry": 0.06, "isotope": "2H", "quadrupole_coupling_size_MHz": 0.18, "highest_NQR_line_MHz": 0.138}, "H18": {"Vzz_1e21_V_per_m2": 2.77, "asymmetry": 0.03, "isotope": "2H", "quadrupole_coupling_size_MHz": 0.191, "highest_NQR_line_MHz": 0.145}, "H19": {"Vzz_1e21_V_per_m2": 2.87, "asymmetry": 0.03, "isotope": "2H", "quadrupole_coupling_size_MHz": 0.199, "highest_NQR_line_MHz": 0.15}, "H20": {"Vzz_1e21_V_per_m2": 2.72, "asymmetry": 0.09, "isotope": "2H", "quadrupole_coupling_size_MHz": 0.188, "highest_NQR_line_MHz": 0.145}, "H21": {"Vzz_1e21_V_per_m2": 2.78, "asymmetry": 0.04, "isotope": "2H", "quadrupole_coupling_size_MHz": 0.192, "highest_NQR_line_MHz": 0.146}, "H22": {"Vzz_1e21_V_per_m2": 2.62, "asymmetry": 0.08, "isotope": "2H", "quadrupole_coupling_size_MHz": 0.181, "highest_NQR_line_MHz": 0.139}, "H23": {"Vzz_1e21_V_per_m2": 2.87, "asymmetry": 0.05, "isotope": "2H", "quadrupole_coupling_size_MHz": 0.198, "highest_NQR_line_MHz": 0.151}, "H24": {"Vzz_1e21_V_per_m2": 2.59, "asymmetry": 0.06, "isotope": "2H", "quadrupole_coupling_size_MHz": 0.179, "highest_NQR_line_MHz": 0.137}, "O1": {"Vzz_1e21_V_per_m2": -18.9, "asymmetry": 0.85, "Vzz_axis": "at 90° to its shortest bond (to C)", "isotope": "17O", "quadrupole_coupling_size_MHz": 11.7, "highest_NQR_line_MHz": 3.16}, "O2": {"Vzz_1e21_V_per_m2": 15.5, "asymmetry": 0.38, "Vzz_axis": "at 34° to its shortest bond (to C)", "isotope": "17O", "quadrupole_coupling_size_MHz": 9.6, "highest_NQR_line_MHz": 2.81}, "O3": {"Vzz_1e21_V_per_m2": -15.0, "asymmetry": 0.04, "Vzz_axis": "at 88° to its shortest bond (to C)", "isotope": "17O", "quadrupole_coupling_size_MHz": 9.27, "highest_NQR_line_MHz": 2.78}, "O4": {"Vzz_1e21_V_per_m2": -17.6, "asymmetry": 0.3, "Vzz_axis": "at 90° to its shortest bond (to C)", "isotope": "17O", "quadrupole_coupling_size_MHz": 10.9, "highest_NQR_line_MHz": 3.21}, "O5": {"Vzz_1e21_V_per_m2": 15.9, "asymmetry": 0.44, "Vzz_axis": "at 35° to its shortest bond (to C)", "isotope": "17O", "quadrupole_coupling_size_MHz": 9.81, "highest_NQR_line_MHz": 2.84}, "O6": {"Vzz_1e21_V_per_m2": 17.6, "asymmetry": 0.85, "Vzz_axis": "at 33° to its shortest bond (to C)", "isotope": "17O", "quadrupole_coupling_size_MHz": 10.9, "highest_NQR_line_MHz": 2.96}, "O7": {"Vzz_1e21_V_per_m2": -14.7, "asymmetry": 0.02, "Vzz_axis": "at 89° to its shortest bond (to C)", "isotope": "17O", "quadrupole_coupling_size_MHz": 9.1, "highest_NQR_line_MHz": 2.73}, "O8": {"Vzz_1e21_V_per_m2": -14.8, "asymmetry": 0.0, "Vzz_axis": "at 88° to its shortest bond (to C)", "isotope": "17O", "quadrupole_coupling_size_MHz": 9.16, "highest_NQR_line_MHz": 2.75}, "O9": {"Vzz_1e21_V_per_m2": 15.9, "asymmetry": 0.41, "Vzz_axis": "at 33° to its shortest bond (to C)", "isotope": "17O", "quadrupole_coupling_size_MHz": 9.82, "highest_NQR_line_MHz": 2.86}, "O10": {"Vzz_1e21_V_per_m2": 15.9, "asymmetry": 0.43, "Vzz_axis": "at 35° to its shortest bond (to C)", "isotope": "17O", "quadrupole_coupling_size_MHz": 9.87, "highest_NQR_line_MHz": 2.86}, "O11": {"Vzz_1e21_V_per_m2": -14.9, "asymmetry": 0.03, "Vzz_axis": "at 88° to its shortest bond (to C)", "isotope": "17O", "quadrupole_coupling_size_MHz": 9.24, "highest_NQR_line_MHz": 2.77}}}, "ground_state": {"method": "r²SCAN+rVV10", "program": "dft", "energy_above_hull_meV_per_atom": 222, "magnetic_order": "none"}, "notes_on_the_results": {"notes": ["By Löwdin's projections, O1's p orbital along the axis of Vzz holds 1.88 electrons, and the two across it 1.42 each on average; O4's p orbital along the axis of Vzz holds 1.85 electrons, and the two across it 1.44 each on average; O6's p orbital along the axis of Vzz holds 1.25 electrons, and the two across it 1.73 each on average. These counts move charge from anions to cations, so they compare only between sites with like neighbours, and to about 0.03 electron. In our tests such counts followed large changes of a gradient, but not always those of about 10%.", "Where the asymmetry is near 1, Vzz's sign and axis say little.", "The remaining notes are on the crystal's structure and ground state.", "Its volume ends 6% smaller than in the measured structure from which it began. The calculation leaves out thermal and zero-point expansion."]}, "run_times": {"this_property": ["r²SCAN+rVV10 single point with electric field gradients (56 atoms, 84 k-points): 36 s on 16 vCPUs (AMD EPYC).", "r²SCAN+rVV10 single point (56 atoms, 84 k-points): 63 s on 16 vCPUs (Intel Xeon).", "Together these used 26 vCPU-minutes."]}}